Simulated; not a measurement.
{"formula": "Fe3Ge2", "space_group": "R-3m", "property": "magnetic moments under pressure", "method": {"name": "r²SCAN, from cells of slightly less and more volume with the shape and atoms relaxed, at 0 K", "program": "dft", "known_error": "In our tests of r²SCAN on three strongly magnetic metals, the net moment's fall with pressure was within 12% of the measured one in two of them, but three times too small in YFe₂, and in 29 crystals whose d ln m/d ln V was 1 or more, another meta-GGA found no magnetic order in half, and typically differed by a factor of two in the rest."}, "notes": ["The remaining notes are on the crystal's structure and ground state.", "r²SCAN puts the magnetic metals Cr, Fe and Co too low in energy beside many of their compounds, so one that has been made can seem unstable, most of all where that element is among its competing phases.", "r²SCAN can give a metal moments that are too large, or that the real one lacks, and can choose the wrong order."], "structure": {"cell": {"a": 5.009, "c": 19.053}, "sites": [["Fe", "18h", 0.1649, 0.8351, 0.4398], ["Ge", "6c", 0, 0, 0.1153], ["Ge", "6c", 0, 0, 0.3325]], "relaxed_in": "r²SCAN", "starting_structure": "a guess, made by putting other elements into another crystal's structure, and relaxing or resizing it with learned potentials"}, "values": {"log_moment_slope_with_log_volume": 1.11, "hydrostatic_bulk_modulus_GPa": 122}, "ground_state": {"method": "r²SCAN", "program": "dft", "energy_above_hull_meV_per_atom": 24, "magnetic_order": "antiferromagnetic"}, "notes_on_the_results": {"notes": ["With 2% less and more volume (steps of 0.02 in ln V), and the shape and atoms relaxed, in the same magnetic order, the pressure changes by +2.58 and −2.28 GPa, which is a bulk modulus of 122 GPa. Each 1% of volume changes a by 0.32% and c by 0.36%.", "The integral of the spin density's size, which is 1.62 μB per atom, changes by −2.19% when squeezed and by +2.24% when stretched, so d ln m/d ln V is 1.11."]}, "run_times": {"this_property": ["r²SCAN relaxation in a fixed cell, 7 runs (20 atoms, 432 k-points, spin-polarised): from 17 s (1 step) to 62 s (3 steps) on 16 vCPUs (AMD EPYC), summing to 3.7 min."]}}